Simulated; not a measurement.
{"formula": "ZnGa2Se4", "space_group": "I-42m", "property": "elastic stiffness", "method": {"name": "r²SCAN, from the stresses under strains of about 1% with the atoms relaxed, at 0 K", "program": "dft", "known_error": "In our tests of r²SCAN on semiconductors and insulators without moments, the bulk modulus was typically 6% from the measured one (167 crystals), and the shear modulus 4%, mostly too high (57)."}, "notes": ["The constants are the independent ones, in Voigt's notation, with x along a and y in the plane of a and b.", "The first three moduli are a polycrystal's, as Hill's means of Reuss's and Voigt's bounds, and they give the sound speeds and the Debye temperature. The hydrostatic bulk modulus is a single crystal's, in the limit of zero pressure. The minimum conductivity is Cahill's estimate of what vibrations alone would carry in the same solid fully disordered, at high temperature, and isn't the crystal's.", "An elastically stable crystal can still have unstable vibrations.", "The remaining notes are on the crystal's structure and ground state.", "The gap in r²SCAN is typically 20 to 30% too narrow, by our tests."], "caution": "The crystal's structure or ground state is in some doubt; see the notes after the results.", "structure": {"cell": {"a": 5.463, "c": 11.28}, "sites": [["Zn", "2a", 0, 0, 0], ["Ga", "4d", 0, 0.5, 0.25], ["Se", "8i", 0.2346, 0.2346, 0.3802]], "relaxed_in": "r²SCAN", "starting_structure": "a calculated one from the Alexandria database"}, "values": {"bulk_modulus_GPa": 46.3, "shear_modulus_GPa": 27.6, "young_modulus_GPa": 69.1, "poisson_ratio": 0.25, "elastically_stable": true, "elastic_constants_GPa": {"C11": 71.3, "C12": 43.4, "C13": 30.5, "C33": 67.3, "C44": 33.9, "C66": 47.8}, "density_g_per_cm3": 5.14, "hydrostatic_bulk_modulus_GPa": 46.0, "bulk_modulus_bounds_GPa": [46.0, 46.5], "shear_modulus_bounds_GPa": [25.1, 30.2], "universal_anisotropy_index": 1.0, "bulk_over_shear_modulus": 1.67, "young_moduli_along_x_y_z_GPa": [42.3, 42.3, 51.1], "linear_compressibilities_along_x_y_z_per_TPa": [6.28, 6.28, 9.17], "longitudinal_sound_speed_km_per_s": 4.02, "transverse_sound_speed_km_per_s": 2.32, "mean_sound_speed_km_per_s": 2.57, "debye_temperature_K": 266, "minimum_lattice_thermal_conductivity_W_per_m_K": 0.58}, "measured": ["Measured: bulk modulus 47 GPa (defect stannite, powder, 300 K, high-pressure X-ray diffraction).", "Measured on ZnGa2Se4 (defect chalcopyrite, I-4): density 5.21 g/cm³ (structure uncertain).", "Measured on ZnGa2Se4 (phase not stated): density 5.21 g/cm³ (defect chalcopyrite structure uncertain).", "Measured on ZnGa2Se4 (defect chalcopyrite, I-4): density 5.21 g/cm³ (structure type marked uncertain)."], "ground_state": {"method": "r²SCAN", "program": "dft", "energy_above_hull_meV_per_atom": 8, "magnetic_order": "none"}, "notes_on_the_results": {"notes": ["The remaining notes are on the crystal's structure and ground state.", "The crystal lies 8 meV per atom above another structure of this formula, one from the Materials Project in space group I-4."]}, "run_times": {"this_property": ["r²SCAN relaxation in a fixed cell for the elastic constants, 2 runs (7 atoms, 147 k-points, 4 steps): 8 s each on 16 vCPUs (AMD EPYC).", "r²SCAN relaxation in a fixed cell for the elastic constants, 3 runs (7 atoms, 147 k-points): from 20 s (1 step) to 46 s (4 steps) on 4 vCPUs (Intel Xeon), summing to 1.7 min.", "Together these used 11 vCPU-minutes."]}}